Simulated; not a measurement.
{"material": "Ag(111) on TiSi₂(001) (C49 structure)", "family": "metal films on silicides and a germanide", "design": {"metal": "Ag(111)", "substrate": "C49-TiSi2(001)"}, "interface": "Ag(111) on TiSi₂(001) (C49 structure)", "metal_structure": "fcc", "model": "A clean film on a clean face, at 0 K. It is strained to a common cell with at least six of its atoms to a layer, and never to a smaller one or a multiple of that, even where the two lattices match, so it usually meets the face at many different sites. The work of adhesion is the work to part them, or twice the metal's surface energy if that is less. The contact angle follows from it by the Young–Dupré equation.", "method": "r²SCAN+rVV10 with PAW at 450 eV, in the DFT code. The learned potential PET-MAD searched for the face's reconstruction and the film's placing, and DFT relaxed the lowest that it found, with the ceramic's lower half held and the film's outer layers rigid. There is no dipole correction. Each material's crystal and surface energy, and an insulator's band edges, were calculated once beforehand, and aren't among this design's timed runs.", "check_against_measurements": {"summary": "No measurement of wetting was found for these crystals, so the values are unchecked. On insulating oxides and halides, the same method's changes were 0.73 J/m² off, against 0.84 for predicting none.", "properties": {}}, "work_of_adhesion_J_per_m2": 2.03, "work_to_part_J_per_m2": 2.03, "work_to_part_before_sides_relax_J_per_m2": 2.16, "work_to_part_by_PET_MAD_J_per_m2": 1.63, "contact_angle_degrees": 50, "metal_surface_energy_J_per_m2": 1.24, "ceramic_surface_energy_mean_of_both_faces_J_per_m2": 1.88, "first_layer_above_highest_ceramic_atom_angstrom": 2.14, "first_layer_to_nearest_ceramic_atom": {"Ag–Ti": {"least_angstrom": 2.67, "mean_angstrom": 3.2}, "Ag–Si": {"least_angstrom": 2.44, "mean_angstrom": 2.66}}, "in_the_top_angstrom_of_a_cell_of_the_bare_face": "2 Si and 1 Ti", "area_angstrom2": 142.3, "film_principal_strains": [0.068, -0.025], "angle_as_laid_between_film_shortest_in_plane_bond_and_face_shortest_repeat_degrees": 14.3, "k_mesh": [3, 2, 1], "crystals": ["TiSi₂ is indexed in Cmcm, with a = 3.521 Å, b = 13.469 Å, c = 3.562 Å, as DFT relaxed it. It started from the Materials Project's entry mp-1077503, which PET-MAD relaxed first."], "structure_relaxed_by_PET_MAD": {"cell_angstrom": [[-2.672, -10.221, 0.0], [13.031, -3.407, 0.0], [0.0, 0.0, 29.38]], "elements": ["Ti", "Ti", "Ti", "Ti", "Ti", "Ti", "Si", "Si", "Si", "Si", "Si", "Si", "Si", "Si", "Si", "Si", "Si", "Si", "Ti", "Ti", "Ti", "Ti", "Ti", "Ti", "Si", "Si", "Si", "Si", "Si", "Si", "Si", "Si", "Si", "Si", "Si", "Si", "Ti", "Ti", "Ti", "Ti", "Ti", "Ti", "Si", "Si", "Si", "Si", "Si", "Si", "Si", "Si", "Si", "Si", "Si", "Si", "Ti", "Ti", "Ti", "Ti", "Ti", "Ti", "Si", "Si", "Si", "Si", "Si", "Si", "Si", "Si", "Si", "Si", "Si", "Si", "Ti", "Ti", "Ti", "Ti", "Ti", "Ti", "Si", "Si", "Si", "Si", "Si", "Si", "Si", "Si", "Si", "Si", "Si", "Si", "Ti", "Ti", "Ti", "Ti", "Ti", "Ti", "Si", "Si", "Si", "Si", "Si", "Si", "Si", "Si", "Si", "Si", "Si", "Si", "Ag", "Ag", "Ag", "Ag", "Ag", "Ag", "Ag", "Ag", "Ag", "Ag", "Ag", "Ag", "Ag", "Ag", "Ag", "Ag", "Ag", "Ag", "Ag", "Ag", "Ag", "Ag", "Ag", "Ag", "Ag", "Ag", "Ag", "Ag", "Ag", "Ag", "Ag", "Ag", "Ag", "Ag", "Ag", "Ag", "Ag", "Ag", "Ag", "Ag", "Ag", "Ag", "Ag", "Ag", "Ag", "Ag", "Ag", "Ag", "Ag", "Ag", "Ag", "Ag", "Ag", "Ag", "Ag", "Ag", "Ag", "Ag", "Ag", "Ag", "Ag", "Ag", "Ag", "Ag", "Ag", "Ag", "Ag", "Ag", "Ag", "Ag", "Ag", "Ag", "Ag", "Ag", "Ag", "Ag"], "positions_angstrom": [[2.969, -9.877, 5.693], [3.86, -6.47, 5.693], [9.93, -9.877, 5.693], [4.751, -3.063, 5.693], [10.821, -6.47, 5.693], [11.712, -3.063, 5.693], [-1.626, -8.675, 5.5], [-0.735, -5.268, 5.5], [5.335, -8.675, 5.5], [0.155, -1.861, 5.5], [6.226, -5.268, 5.5], [7.116, -1.861, 5.5], [1.476, -7.667, 5.622], [2.367, -4.26, 5.622], [8.437, -7.667, 5.622], [3.258, -0.853, 5.622], [9.328, -4.26, 5.622], [7.546, -11.074, 5.622], [-0.475, -7.156, 7.372], [0.416, -3.749, 7.372], [6.486, -7.156, 7.372], [1.306, -0.342, 7.372], [7.377, -3.749, 7.372], [5.595, -10.563, 7.372], [3.986, -8.322, 7.392], [4.877, -4.915, 7.392], [10.947, -8.322, 7.392], [5.768, -1.508, 7.392], [11.838, -4.915, 7.392], [10.056, -11.729, 7.392], [1.022, -9.368, 7.321], [1.913, -5.961, 7.321], [7.983, -9.368, 7.321], [2.804, -2.554, 7.321], [8.874, -5.961, 7.321], [9.764, -2.554, 7.321], [2.947, -9.87, 9.174], [3.837, -6.463, 9.174], [9.908, -9.87, 9.174], [4.728, -3.056, 9.174], [10.798, -6.463, 9.174], [11.689, -3.056, 9.174], [-1.464, -8.717, 9.174], [-0.573, -5.31, 9.174], [5.497, -8.717, 9.174], [0.318, -1.903, 9.174], [6.388, -5.31, 9.174], [7.279, -1.903, 9.174], [1.472, -7.664, 9.174], [2.362, -4.257, 9.174], [8.432, -7.664, 9.174], [3.253, -0.85, 9.174], [9.323, -4.257, 9.174], [7.542, -11.071, 9.174], [-0.438, -7.159, 10.928], [0.452, -3.771, 10.933], [6.521, -7.166, 10.94], [1.343, -0.353, 10.914], [7.414, -3.761, 10.923], [5.636, -10.568, 10.929], [3.97, -8.29, 10.948], [4.851, -4.917, 10.952], [10.912, -8.328, 10.941], [5.719, -1.497, 10.92], [11.798, -4.909, 10.932], [10.012, -11.718, 10.934], [1.033, -9.363, 10.926], [1.943, -5.961, 10.953], [7.999, -9.373, 10.936], [2.816, -2.56, 10.938], [8.884, -5.974, 10.938], [9.78, -2.55, 10.938], [2.959, -9.86, 12.648], [3.86, -6.444, 12.758], [9.908, -9.891, 12.707], [4.741, -3.054, 12.681], [10.806, -6.484, 12.68], [11.707, -3.067, 12.691], [-1.49, -8.721, 12.696], [-0.626, -5.308, 12.744], [5.498, -8.722, 12.735], [0.304, -1.902, 12.697], [6.385, -5.286, 12.743], [7.224, -1.891, 12.702], [1.476, -7.659, 12.742], [2.364, -4.25, 12.792], [8.419, -7.693, 12.767], [0.58, -11.069, 12.732], [9.322, -4.257, 12.736], [7.535, -11.052, 12.785], [-0.452, -7.202, 14.404], [0.42, -3.738, 14.407], [6.511, -7.142, 14.459], [1.333, -0.356, 14.385], [7.44, -3.694, 14.428], [5.534, -10.61, 14.429], [4.028, -8.392, 14.558], [5.049, -4.767, 14.661], [10.991, -8.4, 14.662], [5.715, -1.46, 14.541], [11.906, -5.005, 14.566], [10.175, -11.792, 14.619], [1.094, -9.382, 14.465], [1.877, -5.977, 14.512], [8.002, -9.395, 14.551], [2.851, -2.522, 14.494], [8.932, -5.977, 14.41], [7.156, -12.798, 14.421], [6.656, -10.024, 16.899], [6.439, -7.303, 17.164], [3.648, -14.768, 16.905], [3.845, -11.913, 16.86], [9.139, -11.222, 16.866], [9.089, -8.281, 16.68], [9.011, -5.445, 16.831], [6.507, -12.851, 16.814], [11.69, -12.486, 16.811], [11.684, -9.601, 16.915], [11.644, -6.754, 16.77], [9.114, -14.095, 16.808], [14.184, -14.106, 16.677], [14.356, -11.22, 16.699], [14.321, -8.339, 16.865], [11.591, -15.608, 16.791], [3.988, -9.077, 16.943], [16.878, -9.685, 16.394], [14.122, -16.974, 16.785], [5.512, -11.491, 19.156], [5.516, -8.708, 19.314], [5.454, -5.804, 19.257], [2.824, -13.174, 19.184], [8.14, -12.718, 19.171], [8.211, -9.824, 19.206], [8.215, -6.947, 19.228], [5.457, -14.31, 19.147], [10.744, -14.035, 19.16], [10.776, -11.145, 19.214], [10.75, -8.236, 19.183], [8.089, -15.578, 19.145], [13.292, -15.345, 19.146], [13.351, -12.476, 19.145], [13.364, -9.624, 19.208], [13.35, -6.727, 19.149], [15.879, -13.745, 19.157], [15.956, -10.85, 19.092], [15.939, -8.004, 19.19], [4.557, -12.931, 21.527], [4.575, -10.062, 21.527], [4.592, -7.193, 21.527], [4.609, -4.324, 21.527], [7.16, -14.186, 21.527], [7.177, -11.317, 21.527], [7.195, -8.448, 21.527], [7.212, -5.579, 21.527], [9.763, -15.441, 21.527], [9.78, -12.572, 21.527], [9.798, -9.703, 21.527], [9.815, -6.834, 21.527], [12.366, -16.696, 21.527], [12.383, -13.828, 21.527], [12.4, -10.958, 21.527], [12.418, -8.089, 21.527], [14.986, -15.083, 21.527], [15.003, -12.214, 21.527], [15.02, -9.345, 21.527], [6.316, -9.942, 23.88], [6.333, -7.074, 23.88], [3.678, -14.425, 23.88], [3.696, -11.556, 23.88], [8.918, -11.198, 23.88], [8.936, -8.329, 23.88], [8.953, -5.46, 23.88], [6.298, -12.811, 23.88], [11.521, -12.453, 23.88], [11.538, -9.584, 23.88], [11.556, -6.715, 23.88], [8.901, -14.067, 23.88], [14.124, -13.708, 23.88], [14.141, -10.839, 23.88], [14.158, -7.97, 23.88], [11.504, -15.322, 23.88], [3.713, -8.687, 23.88], [16.761, -9.225, 23.88], [14.106, -16.577, 23.88]]}, "structure_relaxed_by_DFT": {"cell_angstrom": [[-2.672, -10.221, 0.0], [13.031, -3.407, 0.0], [0.0, 0.0, 29.38]], "elements": ["Ti", "Ti", "Ti", "Ti", "Ti", "Ti", "Si", "Si", "Si", "Si", "Si", "Si", "Si", "Si", "Si", "Si", "Si", "Si", "Ti", "Ti", "Ti", "Ti", "Ti", "Ti", "Si", "Si", "Si", "Si", "Si", "Si", "Si", "Si", "Si", "Si", "Si", "Si", "Ti", "Ti", "Ti", "Ti", "Ti", "Ti", "Si", "Si", "Si", "Si", "Si", "Si", "Si", "Si", "Si", "Si", "Si", "Si", "Ti", "Ti", "Ti", "Ti", "Ti", "Ti", "Si", "Si", "Si", "Si", "Si", "Si", "Si", "Si", "Si", "Si", "Si", "Si", "Ti", "Ti", "Ti", "Ti", "Ti", "Ti", "Si", "Si", "Si", "Si", "Si", "Si", "Si", "Si", "Si", "Si", "Si", "Si", "Ti", "Ti", "Ti", "Ti", "Ti", "Ti", "Si", "Si", "Si", "Si", "Si", "Si", "Si", "Si", "Si", "Si", "Si", "Si", "Ag", "Ag", "Ag", "Ag", "Ag", "Ag", "Ag", "Ag", "Ag", "Ag", "Ag", "Ag", "Ag", "Ag", "Ag", "Ag", "Ag", "Ag", "Ag", "Ag", "Ag", "Ag", "Ag", "Ag", "Ag", "Ag", "Ag", "Ag", "Ag", "Ag", "Ag", "Ag", "Ag", "Ag", "Ag", "Ag", "Ag", "Ag", "Ag", "Ag", "Ag", "Ag", "Ag", "Ag", "Ag", "Ag", "Ag", "Ag", "Ag", "Ag", "Ag", "Ag", "Ag", "Ag", "Ag", "Ag", "Ag", "Ag", "Ag", "Ag", "Ag", "Ag", "Ag", "Ag", "Ag", "Ag", "Ag", "Ag", "Ag", "Ag", "Ag", "Ag", "Ag", "Ag", "Ag", "Ag"], "positions_angstrom": [[2.969, -9.877, 5.693], [3.86, -6.47, 5.693], [9.93, -9.877, 5.693], [4.751, -3.063, 5.693], [10.821, -6.47, 5.693], [11.712, -3.063, 5.693], [-1.626, -8.675, 5.5], [-0.735, -5.268, 5.5], [5.335, -8.675, 5.5], [0.155, -1.861, 5.5], [6.226, -5.268, 5.5], [7.116, -1.861, 5.5], [1.476, -7.667, 5.622], [2.367, -4.26, 5.622], [8.437, -7.667, 5.622], [3.258, -0.853, 5.622], [9.328, -4.26, 5.622], [7.546, -11.074, 5.622], [-0.475, -7.156, 7.372], [0.416, -3.749, 7.372], [6.486, -7.156, 7.372], [1.306, -0.342, 7.372], [7.377, -3.749, 7.372], [5.595, -10.563, 7.372], [3.986, -8.322, 7.392], [4.877, -4.915, 7.392], [10.947, -8.322, 7.392], [5.768, -1.508, 7.392], [11.838, -4.915, 7.392], [10.056, -11.729, 7.392], [1.022, -9.368, 7.321], [1.913, -5.961, 7.321], [7.983, -9.368, 7.321], [2.804, -2.554, 7.321], [8.874, -5.961, 7.321], [9.764, -2.554, 7.321], [2.947, -9.87, 9.174], [3.837, -6.463, 9.174], [9.908, -9.87, 9.174], [4.728, -3.056, 9.174], [10.798, -6.463, 9.174], [11.689, -3.056, 9.174], [-1.464, -8.717, 9.174], [-0.573, -5.31, 9.174], [5.497, -8.717, 9.174], [0.318, -1.903, 9.174], [6.388, -5.31, 9.174], [7.279, -1.903, 9.174], [1.472, -7.664, 9.174], [2.362, -4.257, 9.174], [8.432, -7.664, 9.174], [3.253, -0.85, 9.174], [9.323, -4.257, 9.174], [7.542, -11.071, 9.174], [-0.443, -7.158, 10.962], [0.446, -3.768, 10.966], [6.521, -7.163, 10.968], [1.336, -0.351, 10.947], [7.407, -3.756, 10.951], [5.626, -10.566, 10.961], [3.985, -8.295, 10.96], [4.865, -4.917, 10.963], [10.929, -8.328, 10.958], [5.741, -1.503, 10.935], [11.815, -4.918, 10.95], [10.032, -11.724, 10.95], [1.042, -9.364, 10.943], [1.949, -5.964, 10.972], [8.007, -9.376, 10.954], [2.822, -2.564, 10.955], [8.895, -5.979, 10.959], [9.786, -2.552, 10.956], [2.975, -9.864, 12.684], [3.878, -6.446, 12.792], [9.925, -9.893, 12.751], [4.749, -3.06, 12.723], [10.829, -6.492, 12.737], [11.726, -3.079, 12.734], [-1.481, -8.723, 12.713], [-0.618, -5.314, 12.769], [5.494, -8.712, 12.758], [0.311, -1.903, 12.715], [6.393, -5.291, 12.749], [7.216, -1.891, 12.727], [1.498, -7.662, 12.78], [2.377, -4.26, 12.816], [8.439, -7.702, 12.796], [0.6, -11.072, 12.752], [9.341, -4.259, 12.759], [7.547, -11.06, 12.802], [-0.452, -7.216, 14.422], [0.427, -3.743, 14.418], [6.524, -7.133, 14.448], [1.347, -0.348, 14.391], [7.44, -3.699, 14.437], [5.545, -10.615, 14.436], [4.014, -8.382, 14.555], [5.047, -4.798, 14.642], [10.974, -8.405, 14.66], [5.704, -1.463, 14.548], [11.929, -4.976, 14.572], [10.156, -11.797, 14.602], [1.081, -9.382, 14.479], [1.87, -5.974, 14.52], [7.985, -9.394, 14.571], [2.812, -2.518, 14.493], [8.905, -5.974, 14.413], [7.152, -12.789, 14.438], [6.619, -10.1, 16.911], [6.437, -7.353, 17.112], [3.68, -14.808, 16.873], [3.888, -11.915, 16.823], [9.1, -11.257, 16.844], [9.075, -8.347, 16.733], [9.021, -5.506, 16.829], [6.487, -12.932, 16.81], [11.655, -12.468, 16.764], [11.727, -9.585, 16.896], [11.666, -6.778, 16.759], [9.1, -14.14, 16.835], [14.18, -14.082, 16.705], [14.326, -11.193, 16.713], [14.343, -8.301, 16.852], [11.598, -15.594, 16.751], [3.995, -9.069, 16.914], [16.868, -9.682, 16.363], [14.172, -16.96, 16.751], [5.491, -11.518, 19.12], [5.509, -8.729, 19.253], [5.449, -5.826, 19.184], [2.809, -13.177, 19.106], [8.14, -12.733, 19.136], [8.202, -9.836, 19.164], [8.19, -6.964, 19.172], [5.429, -14.335, 19.106], [10.757, -14.026, 19.098], [10.762, -11.124, 19.144], [10.735, -8.23, 19.133], [8.078, -15.593, 19.112], [13.286, -15.337, 19.096], [13.325, -12.468, 19.083], [13.369, -9.621, 19.154], [13.354, -6.731, 19.096], [15.862, -13.733, 19.092], [15.962, -10.831, 19.031], [15.959, -7.991, 19.129], [4.552, -12.914, 21.426], [4.569, -10.046, 21.426], [4.587, -7.177, 21.426], [4.604, -4.308, 21.426], [7.155, -14.17, 21.426], [7.172, -11.301, 21.426], [7.19, -8.432, 21.426], [7.207, -5.563, 21.426], [9.758, -15.425, 21.426], [9.775, -12.556, 21.426], [9.792, -9.687, 21.426], [9.81, -6.818, 21.426], [12.36, -16.68, 21.426], [12.378, -13.811, 21.426], [12.395, -10.942, 21.426], [12.412, -8.073, 21.426], [14.98, -15.066, 21.426], [14.998, -12.197, 21.426], [15.015, -9.328, 21.426], [6.31, -9.926, 23.779], [6.328, -7.057, 23.779], [3.673, -14.409, 23.779], [3.69, -11.54, 23.779], [8.913, -11.181, 23.779], [8.93, -8.312, 23.779], [8.948, -5.443, 23.779], [6.293, -12.795, 23.779], [11.516, -12.436, 23.779], [11.533, -9.567, 23.779], [11.55, -6.698, 23.779], [8.896, -14.05, 23.779], [14.118, -13.692, 23.779], [14.136, -10.823, 23.779], [14.153, -7.954, 23.779], [11.498, -15.305, 23.779], [3.708, -8.671, 23.779], [16.756, -9.209, 23.779], [14.101, -16.56, 23.779]]}, "run_times": ["search of a film's placings with PET-MAD (184 atoms): 94 s on 16 vCPUs (AMD EPYC).", "r²SCAN+rVV10 relaxation of a slab, 5 runs (76 to 184 atoms): 68 to 373 s each on 16 vCPUs (AMD EPYC)."]}